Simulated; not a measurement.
{"formula": "Cs", "space_group": "Fm-3m", "property": "surface energy and work function", "of": {"face": "(1 1 1)", "termination": "half a plane of Cs, with Cs at 4.58 Å beneath it as cut"}, "method": {"name": "r²SCAN on a slab", "program": "dft"}, "notes": ["The cut leaves half of one plane on each side, and a face that ends in a whole plane can have very different values.", "The cut breaks 18.4 Cs–Cs (5.60 Å) bonds per nm², for the two new faces together.", "The slab is bare and stoichiometric. A learned potential (PET-OMat) chose its cut and starting positions, from which r²SCAN relaxed it."], "caution": "Some of these results are doubtful; see the notes after them.", "values": {"surface_energy_J_per_m2": null, "work_function_eV": null}, "structure": {"cell": {"a": 7.926}, "sites": [["Cs", "4a", 0, 0, 0]], "relaxed_in": "r²SCAN", "starting_structure": "a calculated one from the Materials Project", "slab": {"atoms": 6, "thickness_A": 13.7, "surface_cell": {"a": 5.6, "b": 9.71, "gamma": 90.0}}}, "ground_state": {"method": "r²SCAN", "program": "dft", "energy_above_hull_meV_per_atom": 0, "magnetic_order": "none"}, "notes_on_the_results": {"notes": ["Those differ slightly, which adds to the error of any difference between the runs, and can by itself fail a check.", "More than 3.5 Å below the face, neighbouring atoms move 2.9 Å against each other as the slab relaxes, so it may no longer be a piece of this crystal. So its figures are unreliable, and none is given as a value."], "on_the_method": {"known_error": "None applies, since it gives no value."}}, "run_times": {"this_property": ["The learned potential PET-OMat, first guess at the structure, which DFT may not use (1 atom): 8 s on 4 vCPUs (AMD EPYC).", "The learned potential PET-OMat, screening and relaxations of candidate slabs, 3 runs (at most 112 atoms): from 12 s (1 face) to 30 s (7 faces) on 16 vCPUs (AMD EPYC), summing to 60 s.", "r²SCAN relaxation in a fixed cell, 2 runs (49 k-points, cell with vacuum): 9 s (3 atoms, 2 steps) and 17 s (4 atoms, 4 steps) on 4 vCPUs (AMD EPYC).", "r²SCAN relaxation in a fixed cell, 4 runs (cell with vacuum): from 14 s (6 atoms, 35 k-points, 5 steps) to 32 s (12 atoms, 21 k-points, 5 steps) on 16 vCPUs (AMD EPYC), summing to 96 s.", "r²SCAN single point (3 atoms, 100 k-points, cell with vacuum): 6 s on 4 vCPUs (AMD EPYC).", "r²SCAN single point, 9 runs: from 14 s (1 atom, 1,500 k-points) to 39 s (8 atoms, 50 k-points, cell with vacuum) on 4 vCPUs (AMD EPYC), summing to 4.0 min.", "r²SCAN single point, 2 runs (cell with vacuum): 12 s (6 atoms, 60 k-points) and 27 s (12 atoms, 40 k-points) on 16 vCPUs (AMD EPYC).", "Together these used 71 vCPU-minutes.", "These runs were for 6 cuts of its faces together."]}}